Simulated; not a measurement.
{"formula": "PbAl(OH)2F3", "space_group": "P-1", "property": "band gap", "method": {"name": "HSE06, without phonons or spin–orbit coupling, but for the values that name the coupling", "program": "dft", "known_error": "In our tests on ten halides of Tl or Pb, HSE06 without spin–orbit coupling missed the measured gap by 0.3 eV on average, either way."}, "notes": ["The change that spin–orbit coupling makes to the gap is from HSE06 made self-consistent with it.", "In our tests on five halides of Tl or Pb, HSE06's gap with the coupling was 0.4 to 1.0 eV narrower than the measured one.", "Coordinates of k are in the reciprocal axes of the conventional cell."], "values": {"band_gap_eV": 5.93, "gap_type": "indirect", "valence_top_at": "zone-boundary point k = (0.5, 0, −0.5)", "conduction_bottom_at": "zone-boundary point k = (0.5, −0.5, 0)", "least_direct_gap_eV": 6.13, "least_direct_gap_at": "zone-boundary point k = (0.5, −0.5, 0)", "band_gap_with_spin_orbit_eV": 5.47, "least_direct_gap_with_spin_orbit_eV": 5.67}, "structure": {"cell": {"a": 5.047, "b": 6.154, "c": 6.784, "alpha": 104.53, "beta": 90.45, "gamma": 107.56}, "sites": [["Pb", "2i", 0.2034, 0.3164, 0.1913], ["Al", "2i", 0.1622, 0.1884, 0.6726], ["O", "2i", 0.0975, 0.8573, 0.5501], ["O", "2i", 0.0996, 0.8962, 0.1417], ["H", "2i", 0.2668, 0.8116, 0.5286], ["H", "2i", 0.2735, 0.8576, 0.1434], ["F", "2i", 0.2016, 0.4966, 0.773], ["F", "2i", 0.4233, 0.2002, 0.8625], ["F", "2i", 0.4388, 0.259, 0.5071]], "relaxed_in": "r²SCAN+rVV10", "starting_structure": "a measured one from the Crystallography Open Database"}, "ground_state": {"method": "r²SCAN+rVV10", "program": "dft", "energy_above_hull_meV_per_atom": 0, "band_gap_eV": 5.02, "band_gap_with_spin_orbit_eV": 4.58, "magnetic_order": "none"}, "run_times": {"this_property": ["HSE06 single point with band energies, 2 runs (18 atoms): 16 s (24 k-points, bands at 2 k-points) and 19 s (36 k-points, bands at 7 k-points) on 16 vCPUs (AMD EPYC).", "HSE06+SOC single point with band energies (18 atoms, 24 k-points, bands at 2 k-points): 99 s on 16 vCPUs (AMD EPYC).", "Together these used 36 vCPU-minutes."]}}